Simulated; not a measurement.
{"formula": "MgZrAu2Zn2", "space_group": "P-3m1", "property": "Bader charges", "method": {"name": "r²SCAN, with Bader's analysis of the density", "program": "our DFT code", "known_error": "In our tests on over 100 crystals, our DFT code's and VASP's mean charges of an element differed by 0.01 e in the median, and by about 0.3 e at most, in perchlorates, where our DFT code's match a calculation with all the electrons."}, "notes": ["A Bader charge is not an oxidation state: in a salt it's usually smaller, and in an alloy it also counts how the atoms share the space.", "Our own script averages the atoms' charges, and gives any maximum of the density on a bond between two like atoms of a non-metal or metalloid to those atoms.", "Electrons between the atoms, as in an electride, count as an atom's unless the density has a maximum there.", "The values leave out spin–orbit coupling."], "values": {"mean_charges_e": {"Mg": 1.6, "Zr": 1.58, "Au": -1.6, "Zn": 0.01}, "mean_basin_volumes_Å3": {"Mg": 6.1, "Zr": 15.0, "Au": 26.9, "Zn": 15.3}}, "structure": {"cell": {"a": 4.446, "c": 6.163}, "sites": [["Mg", "1a", 0, 0, 0], ["Zr", "1b", 0, 0, 0.5], ["Au", "2d", "1/3", "2/3", 0.256], ["Zn", "2d", "1/3", "2/3", 0.7568]], "relaxed_in": "r²SCAN", "starting_structure": "a calculated one from the Alexandria database"}, "ground_state": {"method": "r²SCAN", "program": "our DFT code", "energy_above_hull_meV_per_atom": 20, "magnetic_order": "none"}, "run_times": {"this_property": ["Our DFT code, r²SCAN single point with Bader charges (6 atoms, 972 k-points): 19 s on 4 vCPUs (AMD EPYC)."]}}